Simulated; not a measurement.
{"formula": "Cs4AmF10", "space_group": "C2/m", "property": "refractive index and optical absorption", "method": {"name": "r²SCAN by independent particles, moved to HSE06's gap, without excitons, local fields, phonons or spin–orbit coupling", "program": "dft", "known_error": "We have no test on magnets, and in our tests on 54 other crystals with direct gaps over 1.2 eV, it missed the refractive index measured below the gap by 3% on average."}, "notes": ["Spin–orbit coupling, which is left out, splits a partly filled f shell, and may change the gap and this spectrum markedly.", "The onsets share the error of HSE06's gap. We have no test on such magnets, and in our tests on four magnetic dioxides of actinides HSE06 missed the measured gap by 0.3 eV on average.", "Coordinates of k are in the reciprocal axes of the conventional cell.", "The remaining notes are on the crystal's structure and ground state.", "Nearly all the compounds of Am from which the hull is built are copies of like elements' compounds, so a missing competing phase is likelier than usual.", "A partly filled 5f shell has several states in r²SCAN, and a calculation can end in one that is up to 0.1 eV per atom above the lowest, with another gap and another ranking of the magnetic orders. An order of the 5f electrons can distort a crystal far more here than it really does: in our tests it strained a cubic one by 3.5%. In our tests against measurement, r²SCAN bound trivalent americium too weakly, by about 0.8 eV for each Am atom, and tetravalent by 0.4. So it can make americium divalent where it really isn't.", "r²SCAN puts the filled 5f levels of americium too high and the empty ones too low, so the real gap may be much wider than r²SCAN's, as it was by 1.5 to 2 eV in our tests of three dioxides.", "r²SCAN can choose the wrong magnetic order, or give one to a crystal that really has none."], "caution": "Some of these results are doubtful; see the notes after them.", "structure": {"cell": {"a": 14.577, "b": 6.276, "c": 10.172, "beta": 132.96}, "sites": [["Cs", "4i", 0.2272, 0, 0.8456], ["Cs", "4i", 0.3894, 0, 0.5893], ["Am", "2a", 0, 0, 0], ["F", "4h", 0, 0.1592, 0.5], ["F", "8j", 0.0672, 0.1988, 0.9053], ["F", "8j", 0.1536, 0.1977, 0.2267]], "relaxed_in": "r²SCAN", "starting_structure": "a guess, made by putting other elements into another crystal's structure, with its cell estimated from like compounds, by learned potentials and a fit to DFT's volumes"}, "values": {"refractive_index_at_long_wavelengths": 1.58, "electronic_permittivity": 2.51, "refractive_index_at_589_nm": 1.63, "refractive_index_at_589_nm_by_polarisation": {"at 22° from a": 1.6, "at 21° from c": 1.6, "along b": 1.68}, "birefringence_at_long_wavelengths": 0.069, "birefringence_at_589_nm": 0.084, "abbe_number": null, "onset_of_direct_absorption_at_1_per_μm_eV": 3.28, "onset_above_band_gap_eV": 0.8, "onset_of_direct_absorption_at_10_per_μm_eV": 3.42, "direct_absorption_at_589_nm_per_μm": 0, "efficiency_of_an_ideal_solar_cell_0.5_μm_thick_by_direct_absorption_percent": 3.7}, "ground_state": {"method": "r²SCAN", "program": "dft", "energy_above_hull_meV_per_atom": 21, "magnetic_order": "ferromagnetic", "kind_of_order_is_decided_in_this_method": false}, "notes_on_the_results": {"notes": ["Every transition is moved up by 1.46 eV, which makes the least direct gap 2.48 eV, as in HSE06. That is also its band gap.", "The transition across r²SCAN's least direct gap, at the zone-boundary point k = (1, 0, −0.5), is forbidden or nearly so: its Kane energy 2|p|²/m is under 0.01 eV. No transition at that point up to 3.0 eV higher has a mean Kane energy of 1 eV.", "Direct absorption that is under 1 per μm, but can still matter in a thick piece, begins at the least direct gap of 2.48 eV.", "Some polarisation reaches 1 per μm at 2.85 eV, and each has done so by 3.07 eV. But they don't all reach it at once until 3.33 eV.", "Up to 9 eV, the mean ε₂, smoothed by 0.1 eV, has 5 peaks, of which the lowest in energy and the most prominent are 1.1 at 3.5 eV, 2.6 at 4.8 eV, 1.5 at 6.5 eV and 1.0 at 7.8 eV.", "The mean index rises by 0.0392 from 656 to 486 nm, for an Abbe number of 16.1, which doesn't count, since the crystal absorbs at or near those wavelengths.", "Sunlight (AM1.5G) offers 6.5 mA/cm² above the band gap of 2.48 eV, of which a film 500 nm thick on a mirror, with no reflection at its front, absorbs 1.9. With only the radiative loss of a perfect absorber with that gap, a film's efficiency would be 3.7%. That is as uncertain as the absorption near the edge.", "The shift exceeds the gap that it corrects, so the strength of the absorption near the edge is uncertain. Where that absorption is strong, the index is uncertain too, even at long wavelengths. In a magnet one shift for all transitions is crude, and those within an ion's own shell, which colour many such crystals, are missing. With Am, spin–orbit coupling could lower the edge by anything from almost nothing to about 1.2 eV, and no value from this spectrum is corrected for that. If p, d or f levels of Am form a band edge, spin–orbit coupling mixes them, which can brighten a weak or forbidden transition, though not one that parity forbids, and can shrink the spread between polarisations. r²SCAN misplaces the f levels of Am, so the transitions from or to them are unreliable.", "The remaining notes are on the crystal's structure and ground state.", "The crystal's relaxation began in space group I4/m with 15 atoms in the primitive cell, and didn't keep that symmetry.", "The ground state's moments on americium are the spins alone, without the orbital moments that spin–orbit coupling brings. The real moments on americium, and their order, may be quite different, or they may vanish.", "The magnetic order is undecided, since the lowest states are too close to rank with confidence."]}, "run_times": {"this_property": ["HSE06 single point with band energies, 2 runs (15 atoms, 24 k-points, bands at 3 k-points, spin-polarised): 7.9 to 14 min each on 16 vCPUs (Intel Xeon).", "PBEsol+U single point, 2 runs (15 atoms, 12 k-points, spin-polarised): 22 to 24 s each on 4 vCPUs (Intel Xeon).", "PBEsol+U search for the lowest filling of the orbitals (15 atoms, 12 k-points, spin-polarised, light settings): 99 s on 4 vCPUs (Intel Xeon).", "r²SCAN single point with independent-particle optics, 2 runs (15 atoms, 135 k-points, spin-polarised): 67 s (1 k-point for the optics, 34 empty bands) and 12 min (76 empty bands, k·p interpolation between the k-points) on 16 vCPUs (Intel Xeon).", "Together these used 9.5 vCPU-hours."]}}